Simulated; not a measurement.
{"formula": "Na2Zn2O3", "space_group": "P2_1/c", "property": "Seebeck coefficient against doping and temperature", "of": {"carriers": "holes"}, "method": {"name": "Boltzmann equation at a constant relaxation time, on r²SCAN's bands with spin–orbit coupling", "program": "The DFT code and BoltzTraP2 26.3.1", "known_error": "In our only tests with gaps over 1 eV in r²SCAN, on three oxides and TiCoSb, whose gaps reach 2.2 eV, it fell short of all 14 measured coefficients, typically by a third."}, "notes": ["BoltzTraP2 interpolated the bands from 161 k-points that symmetry leaves distinct, and misses further points near the edges by about 1 meV.", "Each mass is that of one parabolic band with as many holes and the same conductivity or Seebeck coefficient.", "The values without an axis are for grains of all orientations side by side. In so low a symmetry the axes are the conductivity's principal ones, which are found anew at each doping and temperature.", "While one sign of carrier conducts, the coefficient depends on how the relaxation time changes with energy, and not on its length. The second set of values has scattering in proportion to the density of states, which in doped crystals missed measurements by more, nearly always falling short, and sometimes had the wrong sign.", "Doping only moves the Fermi level in the static crystal's bands, which is crude at 10²¹ per cm³. Phonon drag and polarons are left out, and whether the crystal can be so doped or so heated isn't calculated.", "The remaining notes are on the crystal's structure and ground state.", "A real form can lie above another if it is made at high pressure or temperature. DFT can also misrank two forms, as r²SCAN puts rutile above anatase, and hcp Co above bcc.", "The gap of an oxide of Zn, Cd, In or tetravalent Sn in r²SCAN is often half the real one."], "caution": "Some of these results are doubtful; see the notes after them.", "values": {"net_doping_per_cm3": [1e+18, 1e+19, 1e+20, 1e+21], "seebeck_coefficient_microvolt_per_K": {"300 K": [521, 326, 156, 76], "600 K": [656, 459, 272, 131], "900 K": [735, 538, 344, 172]}, "seebeck_coefficient_with_scattering_by_density_of_states_microvolt_per_K": {"300 K": [445, 251, 84, 17], "600 K": [554, 357, 170, 41], "900 K": [626, 431, 237, 75]}, "seebeck_coefficient_by_axis_microvolt_per_K": {"best conducting": {"300 K": [505, 310, 138, 87], "600 K": [632, 434, 249, 136], "900 K": [720, 522, 330, 169]}, "second": {"300 K": [548, 353, 184, 65], "600 K": [688, 490, 300, 124], "900 K": [750, 552, 356, 172]}, "third": {"300 K": [536, 341, 168, 73], "600 K": [666, 469, 280, 134], "900 K": [745, 548, 353, 181]}}, "conductivity_over_relaxation_time_1e18_per_ohm_m_s": {"300 K": [0.024, 0.24, 2.1, 15], "600 K": [0.018, 0.18, 1.7, 14], "900 K": [0.014, 0.14, 1.3, 11]}, "conductivity_over_relaxation_time_by_axis_1e18_per_ohm_m_s": {"best conducting": {"300 K": [0.043, 0.42, 3.5, 19], "600 K": [0.027, 0.27, 2.5, 17], "900 K": [0.019, 0.19, 1.8, 14]}, "second": {"300 K": [0.018, 0.18, 1.8, 18], "600 K": [0.018, 0.18, 1.8, 17], "900 K": [0.015, 0.15, 1.5, 14]}, "third": {"300 K": [0.01, 0.1, 0.98, 7.6], "600 K": [0.0087, 0.086, 0.84, 7.0], "900 K": [0.007, 0.069, 0.68, 5.9]}}, "undoped_seebeck_coefficient_microvolt_per_K": {"900 K": -663}, "undoped_seebeck_coefficient_with_scattering_by_density_of_states_microvolt_per_K": {"900 K": -887}, "undoped_seebeck_coefficient_by_axis_microvolt_per_K": {"best conducting": {"900 K": -588}, "second": {"900 K": -646}, "third": {"900 K": -771}}, "undoped_conductivity_over_relaxation_time_1e18_per_ohm_m_s": {"900 K": 0.00036}, "undoped_conductivity_over_relaxation_time_by_axis_1e18_per_ohm_m_s": {"best conducting": {"900 K": 0.0004}, "second": {"900 K": 0.00035}, "third": {"900 K": 0.00033}}, "undoped_carriers_of_each_sign_per_cm3": {"900 K": 3500000000000000.0}, "fermi_level_below_the_valence_band_top_eV": {"300 K": [-0.09, -0.03, 0.05, 0.19], "600 K": [-0.26, -0.14, -0.01, 0.16], "900 K": [-0.46, -0.28, -0.09, 0.11]}, "conductivity_mass_in_electron_masses": {"300 K": [1.2, 1.2, 1.4, 1.9], "600 K": [1.6, 1.6, 1.7, 2.1], "900 K": [2.0, 2.0, 2.1, 2.5]}, "seebeck_mass_in_electron_masses": {"300 K": [1.2, 1.2, 1.4, 2.6], "600 K": [1.8, 1.8, 1.9, 2.5], "900 K": [2.2, 2.2, 2.2, 2.5]}, "highest_power_factor_over_relaxation_time_1e10_W_per_m_K2_s": {"300 K": 8.6, "600 K": 23, "900 K": 33}, "doping_at_that_power_factor_per_cm3": {"300 K": 1e+21, "600 K": 1e+21, "900 K": 1e+21}, "seebeck_coefficient_at_that_power_factor_microvolt_per_K": {"300 K": 76, "600 K": 131, "900 K": 172}, "with_a_coefficient_of_at_least_100_microvolt_per_K": {"highest_power_factor_over_relaxation_time_1e10_W_per_m_K2_s": {"300 K": 6.1}, "doping_at_that_power_factor_per_cm3": {"300 K": 3e+20}, "seebeck_coefficient_at_that_power_factor_microvolt_per_K": {"300 K": 101}}, "gap_of_these_bands_eV": 1.57}, "structure": {"cell": {"a": 5.782, "b": 5.88, "c": 5.925, "beta": 118.13}, "sites": [["Na", "4e", 0.1383, 0.1565, 0.4037], ["Zn", "4e", 0.3406, 0.6233, 0.5786], ["O", "2a", 0, 0, 0], ["O", "4e", 0.3586, 0.5886, 0.2453]], "relaxed_in": "r²SCAN", "starting_structure": "a calculated one from the Materials Project"}, "ground_state": {"method": "r²SCAN", "program": "dft", "energy_above_hull_meV_per_atom": 6, "magnetic_order": "none"}, "notes_on_the_results": {"notes": ["The bands have a gap of 1.57 eV, against a gap of 1.57 eV without spin–orbit coupling.", "Within 0.3 eV of their top, the valence bands have maxima at Γ (one valley) and at Γ (one valley, 0.15 eV lower).", "The undoped values hang on the gap, and the coefficient above all on the assumption that electrons and holes have the same relaxation time. At 900 K they hold only for a perfect crystal, since a real one's defects can outnumber so few carriers. At 900 K the coefficient can be tens of μV/K off, since the sums count no state over 18 kT from the Fermi level. At 300 and 600 K the gap is too wide for the sums to give them.", "The highest power factor is sought among the dopings of 10¹⁷ to 10²¹ per cm³ that give the coefficient the carriers' own sign, and leave the Fermi level within 0.5 eV of the gap. At 300, 600 and 900 K it is still rising at one of those limits. At 300 K its coefficient is under 100 μV/K in size, so the carriers' own conduction of heat would leave a poor thermoelectric.", "The remaining notes are on the crystal's structure and ground state.", "The crystal lies 6 meV per atom above another structure of this formula, one from the Materials Project in space group P4_32_12."]}, "run_times": {"this_property": ["r²SCAN+SOC single point with band energies, 3 runs (14 atoms, 60 k-points): from 14 s (bands at 42 k-points) to 28 s (bands at 66 k-points) on 16 vCPUs (Intel Xeon), summing to 61 s.", "BoltzTraP2, band interpolation and Boltzmann transport (14 atoms, 9 bands, 161 irreducible k-points): 6 s on 4 vCPUs (AMD EPYC).", "BoltzTraP2, band interpolation and search for valleys (14 atoms, 9 bands, 161 irreducible k-points): 3 s on 4 vCPUs (AMD EPYC).", "Together these used 17 vCPU-minutes."]}}